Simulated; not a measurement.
{"formula": "TaNbRh2Sn2", "space_group": "Pm", "property": "band gap", "method": {"name": "HSE06, without phonons or spin–orbit coupling, but for the values that name the coupling", "program": "dft", "known_error": "In our tests on 13 compounds of Ru, Rh or Os without moments, to which it gave under 2.3 eV, HSE06's gap was always wider than the measured one, by 0.35 eV on average."}, "notes": ["The change that spin–orbit coupling makes to the gap is from HSE06 made self-consistent with it.", "Coordinates of k are in the reciprocal axes of the conventional cell."], "structure": {"cell": {"a": 8.712, "b": 4.356, "c": 13.07, "beta": 109.47}, "sites": [["Ta", "1a", 0, 0, 0], ["Ta", "1a", 0.2499, 0, 0.4999], ["Ta", "1a", 0.5001, 0, 0.0001], ["Ta", "1b", 0.125, 0.5, 0.7499], ["Nb", "1a", 0.7501, 0, 0.5002], ["Nb", "1b", 0.375, 0.5, 0.2501], ["Nb", "1b", 0.6252, 0.5, 0.7502], ["Nb", "1b", 0.8751, 0.5, 0.25], ["Rh", "1a", 0.1876, 0, 0.875], ["Rh", "1a", 0.4368, 0, 0.3755], ["Rh", "1a", 0.6879, 0, 0.8758], ["Rh", "1a", 0.9386, 0, 0.3754], ["Rh", "1b", 0.0622, 0.5, 0.1242], ["Rh", "1b", 0.3115, 0.5, 0.6248], ["Rh", "1b", 0.562, 0.5, 0.1242], ["Rh", "1b", 0.8138, 0.5, 0.6256], ["Sn", "1a", 0.1249, 0, 0.2497], ["Sn", "1a", 0.3751, 0, 0.75], ["Sn", "1a", 0.625, 0, 0.25], ["Sn", "1a", 0.8752, 0, 0.7504], ["Sn", "1b", 0.2499, 0.5, 0.9997], ["Sn", "1b", 0.5002, 0.5, 0.5004], ["Sn", "1b", 0.75, 0.5, 1.0001], ["Sn", "1b", 1.0001, 0.5, 0.5001]], "relaxed_in": "r²SCAN", "starting_structure": "a calculated one from the Open Quantum Materials Database"}, "values": {"band_gap_eV": 1.47, "gap_type": "indirect, but nearly direct", "valence_top_at": "Γ", "conduction_bottom_at": "zone-boundary point k = (0, 0.5, 0.5)", "least_direct_gap_eV": 1.49, "least_direct_gap_at": "zone-boundary point k = (0, 0.5, 0.5)", "band_gap_with_spin_orbit_eV": 1.43, "least_direct_gap_with_spin_orbit_eV": 1.45}, "ground_state": {"method": "r²SCAN", "program": "dft", "energy_above_hull_meV_per_atom": 0, "band_gap_eV": 1.05, "band_gap_with_spin_orbit_eV": 1.05, "magnetic_order": "none"}, "run_times": {"this_property": ["HSE06 single point with band energies (24 atoms, 36 k-points, bands at 7 k-points): 70 s on 32 vCPUs (AMD EPYC).", "HSE06 single point with band energies (24 atoms, 12 k-points, bands at 1 k-point): 28 s on 16 vCPUs (AMD EPYC).", "HSE06+SOC single point with band energies (24 atoms, 12 k-points, bands at 1 k-point): 2.8 min on 32 vCPUs (AMD EPYC).", "Together these used 2.2 vCPU-hours."]}}